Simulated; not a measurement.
{"formula": "RbAgPtF6", "space_group": "P312", "property": "elastic stiffness", "method": {"name": "r²SCAN, from the stresses under strains of about 1% with the atoms relaxed, at 0 K", "program": "dft", "known_error": "In our tests of r²SCAN on semiconductors and insulators without moments, the bulk modulus was typically 6% from the measured one (167 crystals), and the shear modulus 4%, mostly too high (57)."}, "notes": ["The constants are the independent ones, in Voigt's notation, with x along a and y in the plane of a and b.", "The first three moduli are a polycrystal's, as Hill's means of Reuss's and Voigt's bounds, and they give the sound speeds and the Debye temperature. The hydrostatic bulk modulus is a single crystal's, in the limit of zero pressure. The minimum conductivity is Cahill's estimate of what vibrations alone would carry in the same solid fully disordered, at high temperature, and isn't the crystal's.", "An elastically stable crystal can still have unstable vibrations.", "The values leave out spin–orbit coupling.", "The remaining notes are on the crystal's structure and ground state.", "r²SCAN puts Cu's and Ag's filled d levels too high, so such a compound's gap is typically 1 to 2 eV too narrow, and can close."], "caution": "Some of these results are doubtful; see the notes after them.", "values": {"bulk_modulus_GPa": 23.3, "shear_modulus_GPa": 6.7, "young_modulus_GPa": 18.4, "poisson_ratio": 0.37, "elastically_stable": true, "elastic_constants_GPa": {"C11": 44.8, "C12": 35.3, "C13": 17.2, "C33": 19.2, "C44": 11.4, "C15": -3.4}, "density_g_per_cm3": 4.8, "hydrostatic_bulk_modulus_GPa": 19.0, "bulk_modulus_bounds_GPa": [19.0, 27.6], "shear_modulus_bounds_GPa": [5.3, 8.1], "universal_anisotropy_index": 3.1, "bulk_over_shear_modulus": 3.46, "young_moduli_along_x_y_z_GPa": [13.0, 13.0, 11.8], "linear_compressibilities_along_x_y_z_per_TPa": [2.11, 2.11, 48.3], "longitudinal_sound_speed_km_per_s": 2.59, "transverse_sound_speed_km_per_s": 1.18, "mean_sound_speed_km_per_s": 1.33, "debye_temperature_K": 148, "minimum_lattice_thermal_conductivity_W_per_m_K": 0.38}, "structure": {"cell": {"a": 6.013, "c": 5.545}, "sites": [["Rb", "1a", 0, 0, 0], ["Ag", "1d", "1/3", "2/3", 0.5], ["Pt", "1f", "2/3", "1/3", 0.5], ["F", "6l", 0.4, 0.0612, 0.6948]], "relaxed_in": "r²SCAN", "starting_structure": "a calculated one from the Alexandria database"}, "ground_state": {"method": "r²SCAN", "program": "dft", "energy_above_hull_meV_per_atom": 28, "magnetic_order": "none"}, "notes_on_the_results": {"notes": ["The crystal is so anisotropic that its polycrystal's moduli are only a rough guide."]}, "run_times": {"this_property": ["r²SCAN relaxation in a fixed cell for the elastic constants, 4 runs (9 atoms, 150 k-points, 4 steps): 7 to 9 s each on 16 vCPUs (AMD EPYC), summing to 32 s.", "r²SCAN relaxation in a fixed cell for the elastic constants (9 atoms, 150 k-points, 1 step): 8 s on 4 vCPUs (AMD EPYC).", "Together these used 9.1 vCPU-minutes."]}}